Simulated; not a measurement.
{"formula": "BaCuZnP2", "space_group": "C2/m", "property": "orbital make-up of the electronic states", "method": {"name": "r²SCAN, with Löwdin's projections of the states", "program": "our DFT code", "known_error": "In our tests on 61 crystals, our DFT code and VASP agreed within 0.05 eV on a centre and 1 point on a share nine times in ten, but another choice of orbitals often changes a share by 10 to 60% of itself, and typically moves a centre by 0.1 eV, or by 0.3 for an early metal's d and 0.7 for a metal's p."}, "notes": ["Our DFT code projects the states on free atoms' orbitals, made orthogonal by Löwdin's method, and our own script averages over energy, so counts and shares are approximate.", "A shell's centre is the mean energy of the middle 80% of its filled states, over all its element's atoms, and its marks are the means around their 10% and 90% points. Its count includes its share of the bonds, so a formally empty shell has one too.", "In our tests against measurement (in arXiv:1505.05245 and arXiv:2007.11150), r²SCAN put the d states of Zn and Cd 1.6 to 3.2 eV too high.", "Energies are from the Fermi level, and states are counted down to −12 eV, or −17 for Ba 5p, Zn 3d and P 3p. A shell may have gaps between its marks, so its centre is a mean and needn't be a level. Weight in a distant band can pull a mark far out, and the centre too.", "Densities of states are of both spins, and are converged to about 5%, except beside narrow peaks and in dips. Those at the Fermi level are averaged over about 0.1 eV, so beside a steep edge they take in its tail.", "The rest of the states lies in shells that aren't named, such as most elements' outer s, or in no orbital, as between the atoms. Most metals' empty p shells aren't projected on, so their neighbours' counts and shares take in part of that weight.", "The empty d shell of Ba is projected on for the shares, and not for the counts.", "The d shell of Ba is wide enough to take in part of the neighbours' states, so its weight at the Fermi level can be too high.", "These states are calculated without spin–orbit coupling, which would split Ba 5p."], "values": {"filled_shells": {"Ba 5p": {"electrons_per_atom": 6.0, "centre_eV": -13.39, "lower_mark_eV": -13.8, "upper_mark_eV": -12.3}, "Cu 3d": {"electrons_per_atom": 9.7, "centre_eV": -3.06, "lower_mark_eV": -4.2, "upper_mark_eV": -1.5}, "Zn 3d": {"electrons_per_atom": 10.0, "centre_eV": -7.19, "lower_mark_eV": -7.4, "upper_mark_eV": -6.8}, "P 3p": {"electrons_per_atom": 4.5, "centre_eV": -2.64, "lower_mark_eV": -5.7, "upper_mark_eV": -0.6}}, "states_at_the_fermi_level_per_eV_per_atom": 0.3, "mean_states_per_eV_per_atom_in_ranges_from_the_fermi_level": {"−1.5 to 0 eV": 0.58, "−0.3 to 0 eV": 0.37, "0 to 0.3 eV": 0.25, "0 to 1.5 eV": 0.14}, "shares_at_the_fermi_level_percent": {"P 3p": 65, "Cu 3d": 17, "Ba 5d": 8, "Zn 3d": 1, "the rest": 8}, "states_at_the_fermi_level_per_eV_per_atom_of_its_element": {"Ba 5d": 0.12, "Cu 3d": 0.26, "Zn 3d": 0.022, "P 3p": 0.48}}, "structure": {"cell": {"a": 11.908, "b": 4.012, "c": 9.14, "beta": 94.98}, "sites": [["Ba", "4i", 0.1546, 0, 0.1743], ["Cu", "4i", 0.1785, 0, 0.5642], ["Zn", "4i", 0.439, 0, 0.3083], ["P", "4i", 0.1284, 0, 0.8138], ["P", "4i", 0.3769, 0, 0.5583]], "relaxed_in": "r²SCAN", "starting_structure": "a calculated one from the Alexandria database"}, "ground_state": {"method": "r²SCAN", "program": "our DFT code", "energy_above_hull_meV_per_atom": 94, "magnetic_order": "none"}, "notes_on_the_results": {"notes": ["Within 1.5 eV of the Fermi level the density of states, per eV and atom and averaged over about 0.1 eV, is highest (0.71) at −1.15 eV. Unaveraged, it is under 0.002, as in a gap or a very light band, from about +1.08 to +1.28 eV."]}, "run_times": {"this_property": ["Our DFT code, r²SCAN single point with density of states, 2 runs (10 atoms, 324 k-points, 2,312-point k-mesh for the density of states): 47 to 96 s each on 16 vCPUs (Intel Xeon).", "Of these, the runs added for the analysis of the shells (methods run: r²SCAN) used 26 vCPU-minutes.", "Of these, the runs added for the analysis of the Fermi level (methods run: r²SCAN) used 13 vCPU-minutes.", "A calculation may also rest on runs that weren't added for it."]}}